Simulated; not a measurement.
{"formula": "CaLa2Ag2Al7", "space_group": "R-3m", "property": "orbital make-up of the electronic states", "method": {"name": "r²SCAN, with Löwdin's projections of the states", "program": "our DFT code", "known_error": "In our tests on 61 crystals, our DFT code and VASP agreed within 0.05 eV on a centre and 1 point on a share nine times in ten, but another choice of orbitals often changes a share by 10 to 60% of itself, and typically moves a centre by 0.1 eV, or by 0.3 for an early metal's d and 0.7 for a metal's p."}, "notes": ["Our DFT code projects the states on free atoms' orbitals, made orthogonal by Löwdin's method, and our own script averages over energy, so counts and shares are approximate.", "A shell's centre is the mean energy of the middle 80% of its filled states, over all its element's atoms, and its marks are the means around their 10% and 90% points. Its count includes its share of the bonds, so a formally empty shell has one too.", "Energies are from the Fermi level, and states are counted down to −12 eV, or −17 for La 5d and Al 3p. A shell may have gaps between its marks, so its centre is a mean and needn't be a level. Weight in a distant band can pull a mark far out, and the centre too.", "Densities of states are of both spins, and are converged to about 5%, except beside narrow peaks and in dips. Those at the Fermi level are averaged over about 0.1 eV, so beside a steep edge they take in its tail.", "The rest of the states lies in shells that aren't named, such as most elements' outer s, or in no orbital, as between the atoms. Most metals' empty p shells aren't projected on, so their neighbours' counts and shares take in part of that weight.", "The empty d shell of Ca is projected on for the shares, and not for the counts.", "The d shells of Ca and La are wide enough to take in part of the neighbours' states, so their weight in the filled states and at the Fermi level can be too high.", "The f shell of La is empty in the free atom, so its count is mixed in from other states, and its weight in the filled states and at the Fermi level depends much on the projection."], "structure": {"cell": {"a": 5.676, "c": 26.967}, "sites": [["Ca", "3a", 0, 0, 0], ["La", "6c", 0, 0, 0.1433], ["Ag", "6c", 0, 0, 0.336], ["Al", "3b", 0, 0, 0.5], ["Al", "18h", 0.1631, 0.8369, 0.2526]], "relaxed_in": "r²SCAN", "starting_structure": "a calculated one from the Open Quantum Materials Database"}, "values": {"filled_shells": {"La 5d": {"electrons_per_atom": 2.4, "centre_eV": -1.99, "lower_mark_eV": -5.6, "upper_mark_eV": -0.3}, "La 4f": {"electrons_per_atom": 0.2, "centre_eV": -1.31, "lower_mark_eV": -3.9, "upper_mark_eV": -0.2}, "Ag 4d": {"electrons_per_atom": 9.8, "centre_eV": -5.62, "lower_mark_eV": -6.5, "upper_mark_eV": -4.6}, "Al 3p": {"electrons_per_atom": 2.3, "centre_eV": -2.88, "lower_mark_eV": -7.0, "upper_mark_eV": -0.6}}, "states_at_the_fermi_level_per_eV_per_atom": 0.42, "mean_states_per_eV_per_atom_in_ranges_from_the_fermi_level": {"−1.5 to 0 eV": 0.5, "−0.3 to 0 eV": 0.46, "0 to 0.3 eV": 0.34, "0 to 1.5 eV": 0.42}, "shares_at_the_fermi_level_percent": {"Al 3p": 43, "La 5d": 31, "Ca 3d": 7, "La 4f": 3, "Ag 4d": 2, "the rest": 14}, "states_at_the_fermi_level_per_eV_per_atom_of_its_element": {"Ca 3d": 0.34, "La 5d": 0.79, "La 4f": 0.079, "Ag 4d": 0.043, "Al 3p": 0.31}}, "ground_state": {"method": "r²SCAN", "program": "our DFT code", "energy_above_hull_meV_per_atom": 20, "magnetic_order": "none"}, "notes_on_the_results": {"notes": ["Within 1.5 eV of the Fermi level the density of states, per eV and atom and averaged over about 0.1 eV, is highest (0.69) at the upper end of that range. Within 1.5 eV of the Fermi level it is lowest (0.23) at +0.35 eV."]}, "run_times": {"this_property": ["Our DFT code, r²SCAN single point with density of states, 2 runs (12 atoms, 8×8×8 k-mesh, 14×14×14 k-mesh for the density of states): 28 to 32 s each on 16 vCPUs (AMD EPYC).", "Of these, the runs added for the analysis of the shells (methods run: r²SCAN) used 8.5 vCPU-minutes.", "Of these, the runs added for the analysis of the Fermi level (methods run: r²SCAN) used 7.5 vCPU-minutes.", "A calculation may also rest on runs that weren't added for it."]}}